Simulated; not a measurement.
{"material": "amorphous Ge₄₅As₆Se₄₉", "nominal_atomic_percent": {"As": 6.0, "Ge": 45.0, "Se": 49.0}, "how_its_cells_were_made": "A learned potential (a NEP) cooled 6 melts of about 100 atoms (starting temperature 1200 K) at 0.7 K/ps, under 0.3 GPa, and another, PET-MAD, annealed them. VASP, in r²SCAN+rVV10 without spin, then relaxed each glass's atoms and volume at 0 K. The melts were cooled under a load, which was chosen to bring six trial glasses near their measured densities. So fast a quench leaves more disorder than a real glass has, and the composition may really crystallise or unmix.", "cell": "Number 1 of 6. One cell's values scatter about the glass's.", "atoms_in_the_cell": {"As": 6, "Ge": 45, "Se": 49}, "structure": {"method": "A learned potential's quench, last relaxed in r²SCAN+rVV10 by our DFT code.", "cubic_cell_side_angstrom": 13.896, "positions_angstrom": {"As": [[5.63, 3.62, 7.33], [13.03, 6.41, 11.29], [10.57, 7.27, 8.31], [11.07, 5.56, 10.04], [5.13, 4.56, 9.6], [1.33, 4.29, 12.77]], "Ge": [[0.86, 12.14, 7.65], [0.41, 11.45, 12.64], [11.57, 12.53, 9.63], [11.56, 13.0, 13.11], [8.44, 11.23, 13.19], [0.91, 4.51, 5.8], [6.14, 12.82, 10.25], [9.21, 6.1, 11.6], [9.31, 1.02, 1.77], [4.32, 12.5, 6.77], [3.02, 6.04, 0.02], [12.1, 11.52, 5.8], [8.5, 11.11, 6.44], [8.0, 4.37, 7.1], [5.92, 13.56, 3.64], [11.11, 2.92, 10.31], [4.92, 2.49, 10.84], [0.62, 4.61, 10.41], [1.27, 9.17, 11.97], [3.65, 8.94, 11.32], [11.31, 10.03, 10.21], [1.82, 5.23, 3.51], [10.26, 5.63, 1.23], [8.09, 11.86, 8.95], [11.57, 6.09, 6.39], [0.58, 2.03, 1.77], [13.34, 3.75, 0.37], [2.47, 11.9, 4.28], [12.48, 12.73, 1.51], [4.92, 5.89, 6.57], [9.34, 3.44, 0.3], [8.24, 6.49, 8.25], [9.48, 6.59, 3.45], [2.74, 4.77, 8.97], [5.06, 10.05, 12.98], [2.56, 2.22, 12.79], [8.04, 4.87, 4.61], [9.31, 12.77, 3.2], [6.16, 7.94, 1.94], [11.1, 3.74, 5.83], [3.29, 8.4, 1.49], [5.87, 4.25, 3.31], [4.14, 11.86, 9.17], [0.41, 10.37, 3.67], [6.96, 9.71, 4.65]], "Se": [[11.54, 2.73, 13.12], [1.85, 12.15, 9.8], [2.83, 1.41, 10.57], [6.87, 1.34, 2.24], [0.29, 10.08, 6.79], [7.5, 7.21, 10.38], [1.1, 7.72, 13.87], [0.55, 11.41, 1.29], [7.14, 11.59, 2.9], [12.66, 0.09, 11.24], [6.75, 1.2, 10.11], [4.06, 10.53, 5.5], [11.88, 10.59, 12.69], [3.11, 6.84, 7.8], [12.75, 13.44, 7.66], [6.85, 8.65, 13.54], [4.17, 6.67, 11.83], [8.83, 10.4, 10.73], [10.91, 11.14, 2.4], [4.63, 9.54, 9.18], [10.58, 10.07, 7.11], [3.7, 13.49, 2.9], [2.2, 13.62, 6.23], [12.66, 5.5, 1.76], [2.06, 8.6, 3.58], [6.71, 7.57, 6.71], [12.88, 0.64, 2.99], [9.73, 2.79, 7.61], [9.53, 13.16, 5.57], [11.54, 7.4, 4.44], [2.39, 2.82, 3.09], [8.55, 8.73, 2.86], [13.17, 2.72, 5.46], [6.09, 0.01, 6.04], [10.05, 7.37, 13.42], [8.21, 4.05, 12.13], [4.83, 2.88, 13.19], [13.79, 6.23, 7.16], [2.32, 3.17, 7.25], [9.56, 13.73, 9.22], [6.62, 5.61, 1.37], [13.39, 2.81, 9.41], [9.76, 3.27, 3.93], [0.15, 8.19, 10.04], [9.29, 13.73, 13.19], [4.27, 6.06, 4.27], [1.58, 0.52, 0.19], [3.72, 10.71, 0.88], [6.12, 12.28, 12.63]]}}, "density": {"method": "The volume that VASP's r²SCAN+rVV10 gave after the learned potential's quench.", "known_error": "It was about 4% under the measured density in 32 chalcogenide glasses and films.", "g_per_cm3": 4.7}, "thermal_conductivity": {"method": "Calculated by the harmonic theory of Allen and Feldman, in r²SCAN+rVV10 without spin, by our plane-wave PAW DFT code. That relaxed the cell's atoms again at its volume, to 0.003 eV/Å, and found its force constants by perturbation theory, at 300 eV and Γ. They were interpolated to 4×4×4 wavevectors, with the long-ranged forces of the Born charges. A mode's diffusivity sums its couplings to the others by the heat flux, and we gave that sum's delta function a Gaussian's standard deviation of 0.42 meV, which is four spacings of the lower half of the modes. The modes have Bose–Einstein statistics, and the structure is frozen at every temperature. Anharmonicity, the long free paths of sound waves, any electrons' heat and a film's interfaces are left out.", "known_error": "It usually reads low, and it failed its check on changes. For about 35 chalcogenide glasses and films at room temperature, it gave a median of about 0.75 of the measured value, and 0.6 to 1.15 for eight in ten. Most bulk selenides read about 0.7, as did Ge₂Sb₂Te₅, the best-measured film, while one laboratory's films and two Te-rich glasses mostly read high. It followed the changes among bulk Ge–Ga–Se glasses, but among like tellurides it did worse than assuming none. Other temperatures are unchecked, and many such glasses soften or crystallise below 600 K.", "at_300_k_w_per_m_k": 0.204, "along_x_y_and_z_at_300_k_w_per_m_k": [0.248, 0.154, 0.21], "by_temperature_w_per_m_k": {"100 K": 0.181, "150 K": 0.194, "200 K": 0.2, "250 K": 0.203, "300 K": 0.204, "400 K": 0.206, "500 K": 0.207, "600 K": 0.207}}, "dielectric_response": {"method": "Perturbation theory in r²SCAN+rVV10 by our DFT code, on one shifted k-point, with the ions' part from the harmonic modes at Γ. One soft mode can dominate that part in a cell.", "known_error": "These weren't checked against measurements, and defect levels in a quenched cell's gap can inflate them. In 99 chalcogenide cells the electronic constant was a median 6% above that of a method in VASP, and the static one 9%. In this cell, the program warned that the k-points may be too few for this response.", "electronic_dielectric_constant": 10.3, "static_dielectric_constant": 17.4, "mean_born_charges_e": {"As": -0.28, "Ge": 2.0, "Se": -1.8}}, "run_times": ["r²SCAN+rVV10 relaxation, perturbation theory with a field and Allen–Feldman sums in our DFT code (100 atoms): 1,108 s on 16 vCPUs (AMD EPYC)."]}